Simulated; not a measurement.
{"formula": "Cu3TaTe4", "space_group": "P-43m", "property": "point defect", "of": {"defect": "W on Ta's site"}, "method": {"name": "r²SCAN+rVV10 supercell at one k-point, searched from several starting structures in PBEsol, corrected for its size, and set against HSE06's band edges", "program": "VASP 6.6.1, with our DFT code for the band edges and the permittivity, and pydefect 0.10.1 for the correction", "known_error": "Twenty donors' levels were 0.15 eV from measured ones on average, but the seven deeper than 0.1 eV were 0.4 off and the worst 1.4; formation energies were 0.5 eV off for Schottky and Frenkel pairs, nearly all in halides, and a like calculation of neutral oxygen vacancies was 0.8 eV off."}, "notes": ["Charges from +1 to −3 were calculated, in a supercell of 48 atoms whose images lie 10.2 Å apart. There, at one mean-value k-point, away from Γ, VASP relaxed 18 defect structures with PBEsol, and then, with r²SCAN+rVV10, the best at each charge that the defect held. A relaxation stops, often at its first step in the second functional, once it is predicted to gain under 4 meV more in the first or 8 meV in the second, and that gain is counted. One that runs out of steps may have up to 50 meV left. The size correction (after Kumagai and Oba) uses a static permittivity of 9.2.", "Where W has a partly filled d or f shell, its levels are less sure, since r²SCAN misplaces such a shell.", "Each charge's spin was chosen at a k-point that splits degenerate levels, and in PBEsol unless another came close there, so a higher one may be the true one. Only the nearest neighbours are listed, so longer bonds may be left out.", "The remaining notes are on the crystal's structure and ground state.", "r²SCAN+rVV10 puts Cu's and Ag's filled d levels too high, so such a compound's gap is typically 0.6 to 1.1 eV too narrow, and can close."], "caution": "Some of these results are doubtful; see the notes after them.", "structure": {"cell": {"a": 5.903}, "sites": [["Cu", "3c", 0, 0.5, 0.5], ["Ta", "1b", 0.5, 0.5, 0.5], ["Te", "4e", 0.2409, 0.2409, 0.2409]], "relaxed_in": "r²SCAN+rVV10", "starting_structure": "a calculated one from the Materials Project"}, "values": {"host_band_gap_eV": 1.72, "stable_charges": null, "transition_levels": [{"charges": "+1/0", "above_valence_band_eV": null, "below_conduction_band_eV": null}, {"charges": "0/-1", "above_valence_band_eV": null, "below_conduction_band_eV": null}], "formation_energy_with_fermi_level_at_valence_band_top_eV": {"+1": -0.43, "0": null, "-1": 2.23}, "formation_energy_with_fermi_level_in_mid_gap_eV": null, "growth_for_these_energies": {"favours_the_defect": "most", "chemical_potentials_from_elements_at_0_K_eV": {"W": -0.12, "Ta": -1.77}, "in_equilibrium_with": ["solid Cu₇Te₄ from OQMD", "solid Cu₅Te₄ from our own calculations", "solid WTe₂ from the Materials Project"]}, "unpaired_electrons": {"+1": 0, "0": 1, "-1": 2}}, "ground_state": {"method": "r²SCAN+rVV10", "program": "our DFT code", "energy_above_hull_meV_per_atom": 0, "magnetic_order": "none"}, "notes_on_the_results": {"notes": ["Aligned by the mean electrostatic potential, HSE06's valence-band top lies 0.35 eV below r²SCAN+rVV10's, and its conduction-band bottom 0.12 eV above r²SCAN+rVV10's, whose gap is 1.25 eV with the supercell's settings. These values leave out spin–orbit coupling, which narrows the ground state's gap by 0.09 eV. Unless it is said below, a deep level stays put while those edges move, so its depth changes by that edge's shift.", "The charges' crossing (+1/−1) lies 1.33 eV above the valence-band top.", "At a charge of +1, it has 4 Te at 2.60 Å and 6 Cu at 2.94 Å, where Ta had 4 Te at 2.65 Å and 6 Cu at 2.95 Å. At a charge of −1, with two unpaired electrons and 65% of the atoms' spin on one W, it has 4 Te at 2.64 Å and 6 Cu at 2.94 to 2.97 Å, where Ta had 4 Te at 2.65 Å and 6 Cu at 2.95 Å. At a charge of 0 the defect has the localised electron. 45% of its orbital is on one W. The W's 4 bonds to Te, of 2.60 Å, lengthen by 0.02 Å.", "The following capture's numbers are only for information, and aren't settled, since the energy of one of its two charges isn't. At a charge of 0 the defect can capture a hole from the valence-band top, which frees 1.10 eV. The atoms then move, by 0.8 amu^½ Å in mass-weighted distance, and give 0.03 eV to phonons, so the emission peaks at 1.07 eV. They relax too little within the cell for the phonons' energy to be told from noise, but by a classical estimate the band is 0.10 eV wide at half its height at 300 K. As it came, that energy is 23 meV, for a Huang–Rhys factor of 1.4, which is only for information. The two states' parabolas cross 9.0 eV up, which is the classical barrier to capture without light. Any error in HSE06's gap passes into these energies.", "At a charge of 0 the electron is loosely trapped. In our tests such ones came out up to 1.1 eV deeper than in HSE06, so that charge's energy and levels aren't settled. That charge may be the lowest in mid-gap, so the energy there isn't settled.", "These numbers aren't settled, and are only for information. The charges that came out stable are +1, 0 and −1. With the Fermi level at the valence-band top, the formation energy came out at 0.67 eV at a charge of 0. A localised carrier's energy is from an orbital of the distorted cell without it, and moves with its band edge from r²SCAN to HSE06. Counted from the valence-band top, the runs put the level (+1/0) at 1.10 eV and the level (0/−1) at 1.56 eV. In mid-gap the formation energy came out at 0.43 eV.", "With the Fermi level at the valence-band top, the formation energy is 6.87 eV at a charge of −3. By these runs that charge is never stable, and in a larger cell the defect may not keep it.", "With the Fermi level less than 0.43 eV above the valence-band top its energy is below zero, so it would form until it had pushed the Fermi level back."]}, "run_times": {"this_property": ["Our DFT code, r²SCAN single point, 2 runs (8 atoms): 6 s (54 k-points) and 14 s (256 k-points) on 4 vCPUs.", "Our DFT code, r²SCAN single point with band energies, 3 runs (8 atoms): from 7 s (5×5×5 k-mesh, bands at 4 k-points) to 19 s (54 k-points, bands at 29 k-points) on 4 vCPUs, summing to 38 s.", "Our DFT code, HSE06 single point with band energies (8 atoms, 5×5×5 k-mesh, bands at 6 k-points): 1.9 min on 16 vCPUs (Intel Xeon).", "Our DFT code, r²SCAN DFPT Γ-point phonons, permittivity and Born charges with their ground state (8 atoms, 5×5×5 k-mesh, further k-points of its own for the field's response): 22 s on 16 vCPUs (AMD EPYC).", "pydefect, finite-size charge corrections, 25 runs: 2 to 3 s each on 4 vCPUs, summing to 60 s.", "Its runs, timed or not, include those on the perfect crystal, and any on an element, but not those behind its hull of competing phases."]}}